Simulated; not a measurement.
{"formula": "BaNi6P2", "space_group": "P4/mmm", "property": "magnetic moments under pressure", "method": {"name": "r²SCAN, from cells of slightly less and more volume with the shape and atoms relaxed, at 0 K", "program": "dft", "known_error": "In our tests of r²SCAN on three strongly magnetic metals, the net moment's fall with pressure was within 12% of the measured one in two of them, but three times too small in YFe₂, and in 29 crystals whose d ln m/d ln V was 1 or more, another meta-GGA found no magnetic order in half, and typically differed by a factor of two in the rest."}, "notes": ["The remaining notes are on the crystal's structure and ground state.", "r²SCAN can give a metal moments that are too large, or that the real one lacks, and can choose the wrong order."], "caution": "Some of these results are doubtful; see the notes after them.", "values": {"log_moment_slope_with_log_volume": null, "hydrostatic_bulk_modulus_GPa": 91.1}, "structure": {"cell": {"a": 3.867, "c": 8.927}, "sites": [["Ba", "1a", 0, 0, 0], ["Ni", "1b", 0, 0, 0.5], ["Ni", "1d", 0.5, 0.5, 0.5], ["Ni", "4i", 0, 0.5, 0.3336], ["P", "2h", 0.5, 0.5, 0.2201]], "relaxed_in": "r²SCAN", "starting_structure": "a calculated one from the Alexandria database"}, "ground_state": {"method": "r²SCAN", "program": "dft", "energy_above_hull_meV_per_atom": 91, "magnetic_order": "ferromagnetic", "kind_of_order_is_decided_in_this_method": false}, "notes_on_the_results": {"notes": ["With 2% less and more volume (steps of 0.02 in ln V), and the shape and atoms relaxed, in the same magnetic order, the pressure changes by +1.77 and −1.88 GPa, which is a bulk modulus of 91.1 GPa. Each 1% of volume changes a by 0.53% and c by −0.05%.", "The integral of the spin density's size, which is 0.23 μB per atom, changes by −10.46% when squeezed and by +2.61% when stretched. Those make no single slope, as where the spin state changes. The squeezed side alone gives a d ln m/d ln V of 5.23 and the stretched side 1.30, and neither counts as a result.", "Its elastic constants didn't settle whether the structure is mechanically stable, and these results are for it with its symmetry kept.", "The remaining notes are on the crystal's structure and ground state.", "The magnetic order is undecided, since the lowest states are too close to rank with confidence."]}, "run_times": {"this_property": ["r²SCAN relaxation in a fixed cell, 7 runs (9 atoms, 648 k-points, spin-polarised): from 22 s (1 step) to 60 s (3 steps) on 16 vCPUs (Intel Xeon), summing to 4.7 min."]}}